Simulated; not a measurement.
{"formula": "Dy2Pd2In", "space_group": "P4/mbm", "property": "Bader charges", "method": {"name": "r²SCAN, with Bader's analysis of the density", "program": "our DFT code", "known_error": "In our tests on ten compounds of lanthanides with 4f in the core, our DFT code's charge on the lanthanide was 0.03 to 0.08 e higher than VASP's, and no other element's differed by more."}, "notes": ["A Bader charge is not an oxidation state: in a salt it's usually smaller, and in an alloy it also counts how the atoms share the space.", "Our own script averages the atoms' charges, and gives any maximum of the density on a bond between two like atoms of a non-metal or metalloid to those atoms.", "Electrons between the atoms, as in an electride, count as an atom's unless the density has a maximum there.", "The remaining notes are on the crystal's structure and ground state.", "Dy is calculated as trivalent, with its 4f electrons held in the core, so their moment and levels are left out. Its PAW file is pslibrary's, regenerated with an added f projector that was set by agreement with VASP."], "caution": "The crystal's structure or ground state is in some doubt; see the notes after the results.", "structure": {"cell": {"a": 7.695, "c": 3.665}, "sites": [["Dy", "4g", 0.1741, 0.6741, 0], ["Pd", "4h", 0.3724, 0.8724, 0.5], ["In", "2b", 0, 0, 0.5]], "relaxed_in": "r²SCAN", "starting_structure": "a calculated one from the Materials Project"}, "values": {"mean_charges_e": {"Dy": 1.56, "Pd": -1.32, "In": -0.49}, "mean_basin_volumes_Å3": {"Dy": 16.7, "Pd": 24.0, "In": 27.1}}, "ground_state": {"method": "r²SCAN", "program": "our DFT code", "energy_above_hull_meV_per_atom": 0, "magnetic_order_without_4f_moments": "none"}, "notes_on_the_results": {"notes": ["The remaining notes are on the crystal's structure and ground state.", "Learned potentials relaxed some other structures of this formula and put them higher, and DFT didn't calculate them, so one may still be lower."]}, "run_times": {"this_property": ["Our DFT code, r²SCAN single point with Bader charges (10 atoms, 400 k-points): 33 s on 4 vCPUs (AMD EPYC)."]}}